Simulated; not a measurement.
{"formula": "C7H13CoN12", "space_group": "P-1", "property": "orbital make-up of the electronic states", "method": {"name": "r²SCAN+rVV10, with Löwdin's projections of the states", "program": "our DFT code", "known_error": "In our tests on 61 crystals, our DFT code and VASP agreed within 0.05 eV on a centre and 1 point on a share nine times in ten, but another choice of orbitals often changes a share by 10 to 60% of itself, and typically moves a centre by 0.1 eV, or by 0.3 for an early metal's d and 0.7 for a metal's p."}, "notes": ["Our DFT code projects the states on free atoms' orbitals, made orthogonal by Löwdin's method, and our own script averages over energy, so counts and shares are approximate.", "A shell's centre is the mean energy of the middle 80% of its filled states, over all its element's atoms, and its marks are the means around their 10% and 90% points. Its count includes its share of the bonds, so a formally empty shell has one too.", "Energies are from the valence-band top, and states are counted down to −12 eV. A shell may have gaps between its marks, so its centre is a mean and needn't be a level. Weight in a distant band can pull a mark far out, and the centre too.", "The shares of the highest filled and the lowest empty state are means over any states that are degenerate with them. Those within 0.3 eV can differ, since a flatter band nearby can outweigh that state.", "The rest of the states lies in shells that aren't named, such as most elements' outer s, or in no orbital, as between the atoms. Most metals' empty p shells aren't projected on, so their neighbours' counts and shares take in part of that weight.", "The remaining notes are on the crystal's structure and ground state.", "r²SCAN makes azides too stable beside N₂. So an azide can seem stable though the real one would release energy by giving off N₂.", "In a crystal of molecules, the gap in r²SCAN+rVV10 was typically 35 to 45% narrower than by G₀W₀ in our tests."], "caution": "Some of these results are doubtful; see the notes after them.", "values": {"filled_shells": {"Co 3d": {"electrons_per_atom": 7.4, "centre_eV": -1.39, "lower_mark_eV": -5.1, "upper_mark_eV": -0.2}, "C 2p": {"electrons_per_atom": 2.9, "centre_eV": -5.67, "lower_mark_eV": -10.2, "upper_mark_eV": -2.4}, "N 2p": {"electrons_per_atom": 3.4, "centre_eV": -5.11, "lower_mark_eV": -8.3, "upper_mark_eV": -0.7}, "H 1s": {"electrons_per_atom": 0.6, "centre_eV": -6.51, "lower_mark_eV": -10.5, "upper_mark_eV": -3.5}}, "shares_within_0.3_eV_of_the_valence_band_top_percent": {"N 2p": 56, "Co 3d": 41, "C 2p": 1, "the rest": 2}, "shares_within_0.3_eV_of_the_conduction_band_bottom_percent": {"Co 3d": 48, "N 2p": 41, "C 2p": 2, "H 1s": 1, "the rest": 8}, "shares_of_the_highest_filled_state_percent": {"N 2p": 60, "Co 3d": 37, "C 2p": 1, "the rest": 2}, "shares_of_the_lowest_empty_state_percent": {"Co 3d": 50, "N 2p": 40, "C 2p": 1, "the rest": 9}}, "structure": {"cell": {"a": 6.165, "b": 6.771, "c": 14.953, "alpha": 83.98, "beta": 79.12, "gamma": 85.46}, "sites": [["Co", "2i", 0.22, 0.3544, 0.2238], ["C", "2i", 0.0107, 0.0324, 0.1803], ["C", "2i", 0.084, 0.2167, 0.5479], ["C", "2i", 0.121, 0.4104, 0.6684], ["C", "2i", 0.134, 0.7084, 0.444], ["C", "2i", 0.1676, 0.097, 0.0937], ["C", "2i", 0.2137, 0.2791, 0.6048], ["C", "2i", 0.2149, 0.5765, 0.3791], ["N", "2i", 0.048, 0.7892, 0.7685], ["N", "2i", 0.091, 0.5188, 0.3229], ["N", "2i", 0.102, 0.5599, 0.1428], ["N", "2i", 0.1781, 0.5828, 0.0632], ["N", "2i", 0.2439, 0.6133, 0.9856], ["N", "2i", 0.3135, 0.1387, 0.3094], ["N", "2i", 0.3452, 0.1942, 0.1233], ["N", "2i", 0.42, 0.8275, 0.6006], ["N", "2i", 0.4255, 0.2196, 0.8752], ["N", "2i", 0.4498, 0.16, 0.3538], ["N", "2i", 0.4657, 0.3698, 0.8338], ["N", "2i", 0.4955, 0.5274, 0.7903], ["H", "2i", 0.0937, 0.9207, 0.2223], ["H", "2i", 0.0851, 0.206, 0.0503], ["H", "2i", 0.1201, 0.8284, 0.7023], ["H", "2i", 0.1361, 0.0302, 0.8338], ["H", "2i", 0.1627, 0.6984, 0.797], ["H", "2i", 0.1526, 0.1125, 0.4983], ["H", "2i", 0.2171, 0.4584, 0.7147], ["H", "2i", 0.2414, 0.7491, 0.4878], ["H", "2i", 0.2358, 0.972, 0.0545], ["H", "2i", 0.3847, 0.2249, 0.6007], ["H", "2i", 0.3844, 0.5161, 0.3703], ["H", "2i", 0.4495, 0.0854, 0.1475], ["H", "2i", 0.4405, 0.2726, 0.07]], "relaxed_in": "r²SCAN+rVV10", "starting_structure": "a measured one from the Crystallography Open Database"}, "ground_state": {"method": "r²SCAN+rVV10", "program": "our DFT code", "energy_above_hull_meV_per_atom": 262, "magnetic_order": "none"}, "notes_on_the_results": {"notes": ["What a shell has below the lowest energy that is counted, as in the 2s bands of N, O and F, is left out, so its count can be short. That limit may run through a band here, so the marks and centres of C 2p and H 1s may depend on it."]}, "run_times": {"this_property": ["Our DFT code, r²SCAN+rVV10 single point with density of states (66 atoms, 48 k-points, 324-point k-mesh for the density of states): 4.0 min on 16 vCPUs (Intel Xeon)."]}}